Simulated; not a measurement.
{"formula": "Ba3MnTa4O15", "space_group": "P4/mbm", "property": "electric field gradients and quadrupole couplings", "method": {"name": "r²SCAN+U (U = 1.7 eV on Mn)", "program": "dft", "known_error": "In our tests on 74 crystals, none a known magnet or with a U, 83 quadrupole couplings lay typically 10% from the measured ones, but small ones can be far off, and in four salts with nearly degenerate d orbitals Fe's Mössbauer splittings were mostly 1.6 to 3 times too large."}, "notes": ["The gradients are for atoms at rest. Vzz is the tensor's principal value of largest size. A coupling is the size of eQVzz/h, for the isotope's tabulated quadrupole moment Q (Stone, IAEA, INDC(NDS)-0833, 2021). A site's number counts its element's sites in the structure's order.", "Spin–orbit coupling is left out, which can move the gradients at and beside Ta. In our tests it moved some heavy elements' by next to nothing, and Bi's in Bi₂Se₃ by over half.", "The gradients are those of the magnetic state, whose order, uneven filling of the orbitals or slight distortion can give a site a gradient or an asymmetry that the structure's symmetry forbids. Where it makes a site's atoms differ, the largest is given. An NQR line leaves out the hyperfine field of that order, which would split it.", "The remaining notes are on the crystal's structure and ground state.", "In our tests on oxides, the gap in r²SCAN with a U missed measured ones by 0.5 eV on average, and was about as often too wide as too narrow.", "r²SCAN+U can choose the wrong magnetic order, or give one to a crystal that really has none."], "values": {"sites": {"Ba1": {"Vzz_1e21_V_per_m2": 3.09, "asymmetry": 0.0, "isotope": "137Ba", "quadrupole_coupling_size_MHz": 17.6, "highest_NQR_line_MHz": 8.81}, "Ba2": {"Vzz_1e21_V_per_m2": 10.2, "asymmetry": 0.76, "isotope": "137Ba", "quadrupole_coupling_size_MHz": 58.2, "highest_NQR_line_MHz": 31.7}, "Mn": {"Vzz_1e21_V_per_m2": 2.59, "asymmetry": 0.05, "Vzz_axis": "along c (towards a neighbouring O)", "isotope": "55Mn", "quadrupole_coupling_size_MHz": 20.7, "highest_NQR_line_MHz": 6.2}, "Ta": {"Vzz_1e21_V_per_m2": 6.19, "asymmetry": 0.49, "isotope": "181Ta", "quadrupole_coupling_size_MHz": 475, "highest_NQR_line_MHz": 99.1}, "O1": {"Vzz_1e21_V_per_m2": 15.1, "asymmetry": 0.23, "isotope": "17O", "quadrupole_coupling_size_MHz": 9.37, "highest_NQR_line_MHz": 2.78}, "O2": {"Vzz_1e21_V_per_m2": -1.71, "asymmetry": 0.75, "isotope": "17O", "quadrupole_coupling_size_MHz": 1.06, "highest_NQR_line_MHz": 0.292}, "O3": {"Vzz_1e21_V_per_m2": 2.1, "asymmetry": 0.5, "isotope": "17O", "quadrupole_coupling_size_MHz": 1.3, "highest_NQR_line_MHz": 0.372}, "O4": {"Vzz_1e21_V_per_m2": 5.84, "asymmetry": 0.01, "isotope": "17O", "quadrupole_coupling_size_MHz": 3.62, "highest_NQR_line_MHz": 1.08}, "O5": {"Vzz_1e21_V_per_m2": 2.64, "asymmetry": 0.33, "isotope": "17O", "quadrupole_coupling_size_MHz": 1.64, "highest_NQR_line_MHz": 0.481}}}, "structure": {"cell": {"a": 12.502, "c": 3.948}, "sites": [["Ba", "2a", 0, 0, 0], ["Ba", "4g", 0.1599, 0.6599, 0], ["Mn", "2c", 0, 0.5, 0.5], ["Ta", "8j", 0.0736, 0.2184, 0.5], ["O", "2d", 0, 0.5, 0], ["O", "4h", 0.2808, 0.7808, 0.5], ["O", "8i", 0.0763, 0.2081, 0], ["O", "8j", 0.004, 0.6506, 0.5], ["O", "8j", 0.0683, 0.8569, 0.5]], "relaxed_in": "r²SCAN+U (U = 1.7 eV on Mn)", "starting_structure": "a calculated one from the Open Quantum Materials Database"}, "ground_state": {"method": "r²SCAN+U", "program": "dft", "energy_above_hull_meV_per_atom": 24, "magnetic_order": "antiferromagnetic"}, "notes_on_the_results": {"notes": ["By Löwdin's projections, Mn's d orbitals hold 4.94 electrons, and dxy + dx²−y² − (dxz + dyz)/2 − dz² is −0.07, with z along the axis of Vzz. These counts move charge from anions to cations, so they compare only between sites with like neighbours, and to about 0.03 electron. A positive imbalance makes Vzz more positive, but uneven p orbitals, which aren't counted, often outweigh it."]}, "run_times": {"this_property": ["r²SCAN+U single point with electric field gradients (92 atoms, 45 k-points, spin-polarised): 1.7 min on 16 vCPUs (Intel Xeon).", "r²SCAN+U single point (92 atoms, 45 k-points, spin-polarised): 3.0 min on 16 vCPUs (Intel Xeon).", "Together these used 76 vCPU-minutes."]}}